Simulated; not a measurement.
{"formula": "UO2(NO3)2·6H2O", "space_group": "Cmc2_1", "property": "relaxed structure and formation energy", "method": {"name": "r²SCAN+rVV10", "program": "dft", "known_error": "On molecular and organic crystals with hydrogen in our tests, none with a Hubbard U, it put 14 formation energies 0.1 eV per atom below their measured enthalpies, and made volumes 5% too small, on average."}, "notes": ["The values with spin–orbit coupling rest on a further run, with no atom moved. All the others leave it out. With Pa to Cm we haven't tested the coupling's effect on the formation energy against measurement, and it can differ much between functionals and between programs.", "The hull is built from a list of measured and predicted phases of these elements, in the same method. Most of those were relaxed by a learned potential and then loosely by DFT, which in a few left the potential's cell as it was.", "In our tests the cohesive energies of Th to Cm missed by up to 1 eV per atom.", "The formation energy leaves out zero-point energy, which matters with so much hydrogen.", "The cohesive energy is relative to free atoms, and not to free molecules.", "A label such as N1 counts that element's sites, in the structure's order.", "Our list of phases has no other structure of this formula, so none was compared.", "Uranium has no stable isotope, so this crystal is radioactive.", "Where empty 5f levels set the gap, that in r²SCAN+rVV10 can be far narrower than a hybrid functional's, and we haven't tested it against measurement.", "With spin–orbit coupling a gap in r²SCAN+rVV10 is usually too narrow, so it needn't be nearer the real one than the gap without."], "values": {"formation_energy_eV_per_atom": -1.204, "energy_above_hull_meV_per_atom": 0, "cohesive_energy_eV_per_atom": 4.08, "band_gap_eV": 2.96, "gap_is_direct": true, "least_direct_gap_eV": 2.96, "density_g_per_cm3": 3.02, "volume_Å3_per_atom": 9.52, "magnetic_order": "none", "formation_energy_with_spin_orbit_eV_per_atom": -1.207, "band_gap_with_spin_orbit_eV": 2.63, "least_direct_gap_with_spin_orbit_eV": 2.63, "dimensions_of_bonding": 0, "is_polar": true, "nearest_neighbours_Å": {"H–O": 0.97, "N–O": 1.22, "U–O": 1.77}, "neighbours": {"N1 and N2": "3 O at 1.22 to 1.27 Å", "H1": "1 O at 0.97 Å, facing 1 O at 2.13 Å (O–H···O 132°)", "H2": "1 O at 0.97 Å, facing 1 O at 1.83 Å (O–H···O 174°)", "H3, H4, H5 and H6": "1 O at 0.99 Å, facing 1 O at 1.65 to 1.67 Å (O–H···O 168 to 172°)", "U": "8 O (2 at 1.77 to 1.78 and 6 at 2.38 to 2.55 Å, the nearest two 180° apart) [distorted UO₈ hexagonal bipyramid]", "O1 and O2": "1 N at 1.22 to 1.24 Å", "O3 and O4": "1 U at 1.77 to 1.78 Å", "O5 and O6": "1 N at 1.26 to 1.27 Å and 1 U at 2.51 to 2.55 Å", "O7": "2 H at 0.99 Å (110° apart) and 1 U at 2.38 Å", "O8 and O9": "2 H at 0.97 to 0.99 Å (107 to 109° apart)"}, "lowest_mixture_of_other_formulas": [{"formula": "(H3O)NO3·2H2O", "space_group": "P2_12_12_1", "share_of_atoms": 0.644, "formation_energy_eV_per_atom": -0.889, "structure_is_from": "the Materials Project"}, {"formula": "UO2(NO3)2·2H2O", "space_group": "P2_1/c", "share_of_atoms": 0.195, "formation_energy_eV_per_atom": -1.288}, {"formula": "UO2(OH)2", "space_group": "Cmce", "share_of_atoms": 0.161, "formation_energy_eV_per_atom": -2.317, "structure_is_from": "the Materials Project"}], "energy_above_that_mixture_meV_per_atom": -8}, "measured": ["Measured: density 2.81 g/cm³ (orthorhombic).", "Measured: density 2.807 g/cm³.", "Measured: density 2.81 g/cm³ (298 K).", "Measured: formation enthalpy -3167.5 kJ/mol for UO2(NO3)2(H2O)6 (single crystal, 298.15 K, solution calorimetry)."], "structure": {"cell": {"a": 12.788, "b": 7.8, "c": 11.076}, "sites": [["N", "4a", 0, 0.0106, 0], ["N", "4a", 0, 0.2914, 0.296], ["H", "8b", 0.1309, 0.2923, 0.5802], ["H", "8b", 0.1303, 0.0507, 0.241], ["H", "8b", 0.2005, 0.1006, 0.6933], ["H", "8b", 0.2307, 0.3174, 0.9797], ["H", "8b", 0.2308, 0.4293, 0.8562], ["H", "8b", 0.236, 0.3605, 0.6401], ["U", "4a", 0, 0.3659, 0.9121], ["O", "4a", 0, 0.1416, 0.525], ["O", "4a", 0, 0.1463, 0.2511], ["O", "4a", 0, 0.2742, 0.7659], ["O", "4a", 0, 0.4581, 0.059], ["O", "8b", 0.084, 0.0947, 0.9855], ["O", "8b", 0.0839, 0.3676, 0.3207], ["O", "8b", 0.1862, 0.3749, 0.9185], ["O", "8b", 0.2033, 0.2639, 0.5956], ["O", "8b", 0.2023, 0.0112, 0.2357]], "relaxed_in": "r²SCAN+rVV10", "before_relaxation": {"source": "a calculated one from the Materials Project", "space_group": "Cmc2_1", "cell": {"a": 13.253, "b": 8.09, "c": 11.539}, "sites": [["N", "4a", 0, 0.0281, 0], ["N", "4a", 0, 0.2926, 0.3], ["H", "8b", 0.1338, 0.2615, 0.5707], ["H", "8b", 0.1359, 0.0644, 0.2415], ["H", "8b", 0.2024, 0.0837, 0.6943], ["H", "8b", 0.2253, 0.3249, 0.9757], ["H", "8b", 0.2256, 0.4268, 0.8532], ["H", "8b", 0.2312, 0.3444, 0.6298], ["U", "4a", 0, 0.3721, 0.9095], ["O", "4a", 0, 0.1178, 0.5324], ["O", "4a", 0, 0.1515, 0.2559], ["O", "4a", 0, 0.2865, 0.7651], ["O", "4a", 0, 0.4585, 0.0535], ["O", "8b", 0.0818, 0.1086, 0.9819], ["O", "8b", 0.0819, 0.3673, 0.3246], ["O", "8b", 0.1818, 0.3788, 0.9154], ["O", "8b", 0.2055, 0.2454, 0.5878], ["O", "8b", 0.206, 0.0264, 0.2328]]}}, "notes_on_the_results": {"notes": ["DFT reaches this structure both by itself and after a learned potential has taken the relaxation's first steps. No distortion of lower symmetry was looked for, except any that an order of spins or orbitals brings, so the crystal may be unstable against one.", "Through its 3 O, each N shares an edge with 1 U. Through its 8 O, U shares edges with 2 N.", "The strongest bonds, judged by their lengths, form separate UN₂H₄O₁₀ and H₂O groups, and the shortest contact between those is H–O at 1.65 Å. Between atoms other than H it is O–O at 2.63 Å.", "The formation energy is relative to N₂ molecules, H₂ molecules, α-U and O₂ molecules.", "The relaxed crystal is itself among the listed phases, one from the Materials Project, and the Materials Project or the COD lists a sample in its space group.", "No moments survive from a start with parallel spins.", "The band gap is direct, at Γ. The conduction bands are as low at the zone-boundary point k = (0.5, 0.5, 0), to within 0.01 eV. Here k is in the reciprocal axes of the conventional cell."]}, "run_times": {"relaxation_and_ground_state": ["The learned potential PET-OMat, first guess at the structure, which DFT may not use (58 atoms): 27 s on 4 vCPUs (AMD EPYC).", "r²SCAN+rVV10 single point, 3 runs (58 atoms): from 43 s (16 k-points) to 7.1 min (18 k-points, spin-polarised) on 4 vCPUs, summing to 12 min.", "r²SCAN+rVV10 relaxation (58 atoms, 18 k-points, 25 steps): 6.5 min on 16 vCPUs (AMD EPYC).", "r²SCAN+rVV10 relaxation, 3 runs (58 atoms): from 6 s (18 k-points, 2 steps) to 10 s (96 k-points, 2 steps) on one H100 GPU, summing to 24 s.", "r²SCAN+rVV10 relaxation (58 atoms, 16 k-points, 12 steps): 7.6 min on 4 vCPUs (AMD EPYC 9R45).", "r²SCAN+rVV10 single point with band energies (58 atoms, 18 k-points, bands at 39 k-points): 6 s on one H100 GPU.", "r²SCAN+rVV10 single point with band energies (58 atoms, 18 k-points, bands at 11 k-points): 24 s on 16 vCPUs (AMD EPYC).", "r²SCAN+rVV10+SOC single point with band energies, 2 runs (58 atoms, 16 k-points): 2.5 min (bands at 11 k-points) and 18 min (with a search for the band edges over many further k-points) on 16 vCPUs (AMD EPYC).", "Together these used 8.6 vCPU-hours and 31 s of an H100."]}}